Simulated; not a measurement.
{"formula": "Mn3Rh4Ge", "space_group": "I4/mmm", "property": "optical response and colour of a metal", "method": {"name": "r²SCAN", "program": "dft", "known_error": "In our tests on 21 metals, its reflectance near 633 nm missed the measured one by 4 percentage points in the median, but by 19 to 28 in copper, TiN and AuAl₂, and in an earlier test by 38 in VN."}, "notes": ["The spectrum is that of independent particles, without local fields or spin–orbit coupling. The free electrons' damping isn't calculated, but taken as 0.1 eV. The transitions between bands are smeared by 0.1 eV, and their lifetimes, which would smooth peaks and dips, are left out.", "A reflectance is a flat surface's at normal incidence, and the colour is that of its mirror reflection in daylight. They and ε are means over polarisations. The film is free-standing and has that mean ε, and the sunlight is AM1.5G. The sphere is far smaller than the wavelength, and a value for a range is a mean over photon energy.", "These are the figures of the magnetic order that is given, and can change much with that order. The plasma energy and colour can be far off if the moments are false.", "The lowest plasmon is taken as the first energy at which ε₁ rises through zero with an ε₂ under 2, or under 5 if that zero is sharp. The strongest peak of energy loss can lie far higher. Over 8 eV ε₁ often grazes zero, so the plasmon can be many eV wide, and another zero could have counted. Its energy hasn't been tested against measurement.", "The remaining notes are on the crystal's structure and ground state.", "r²SCAN can give a metal moments that are too large, or that the real one lacks, and can choose the wrong order.", "r²SCAN's large moments on Mn made several metals' volumes over 5% too large in our tests."], "values": {"unscreened_plasma_energy_of_free_electrons_eV": 3.84, "least_unscreened_plasma_energy_over_polarisations_eV": 3.56, "polarisation_of_plasmon_and_onset": "across c", "lowest_plasmon_eV": 17.61, "interband_onset_eV": null, "reflectance_percent": {"450 nm": 46, "550 nm": 49, "633 nm": 52, "650 nm": 53}, "permittivity_at_633_nm": {"ε1": 1.1, "ε2": 19}, "interband_ε2": {"0.5 eV": 36, "0.75 eV": 27, "1 eV": 28, "1.25 eV": 28, "1.5 eV": 27, "2 eV": 19, "3 eV": 13, "5 eV": 10}, "colour_CIELAB": {"L*": 76, "a*": 0, "b*": 4, "C*": 4}, "sunlight_absorbed_by_an_opaque_piece_percent": 46, "daylight_through_a_10_nm_film_percent": 25, "width_of_hyperbolic_range_eV": 0.0, "absorption_of_a_small_sphere_in_water_um2_per_um3": {"400 to 700 nm": 14, "700 to 1350 nm": 5.0}, "mean_interband_ε2_from_800_to_2500_nm": 28}, "structure": {"cell": {"a": 4.273, "c": 12.127}, "sites": [["Mn", "2a", 0, 0, 0], ["Mn", "4e", 0, 0, 0.2494], ["Rh", "8g", 0, 0.5, 0.1221], ["Ge", "2b", 0, 0, 0.5]], "relaxed_in": "r²SCAN", "starting_structure": "a calculated one from the Alexandria database"}, "ground_state": {"method": "r²SCAN", "program": "dft", "energy_above_hull_meV_per_atom": 3, "magnetic_order": "ferromagnetic"}, "notes_on_the_results": {"notes": ["The free electrons' plasma energy is 3.84 eV (4.0 across c and 3.6 along c). The plasmon is given for light polarised across c, where the crystal conducts best. That polarisation's ε₁ first rises through zero at 0.95 eV, but with an ε₂ of 31 that is too damped to count as a plasmon. The lowest zero that is sharp, or has little loss, is the plasmon at 17.61 eV.", "Up to 8 eV, the mean ε₂ of the transitions between bands has a local peak of 16 at 3.8 eV. For light polarised across c, the ε₂ of the transitions between bands is already over 1 at 0.3 eV, the lowest energy that is looked at, so no onset is given. A clear window, in which it stays under 1 just above the plasmon, is looked for only where the plasmon lies under 5 eV.", "The absorption of a small sphere of it in water has no strong, clear peak between 0.5 and 5 eV, but rises to 52 μm² per μm³ by 5 eV. The sphere's plasmon needs ε₁ near −3.5 and a small ε₂.", "From 0.78 eV to 0.94 eV, ε₁ is negative for one polarisation and positive for another. But to count as hyperbolic it has to be larger in size than ε₂ in both, and no such range is 0.05 eV wide. Within that stretch it comes nearest at 0.81 eV, where ε is −3.2 + 33i across c and 2.5 + 25i along c."]}, "run_times": {"this_property": ["r²SCAN single point with independent-particle optics (8 atoms, 800 k-points, 400-point k-mesh for the optics, 141 bands, k·p interpolation between the k-points, spin-polarised): 2.8 min on 4 vCPUs (AMD EPYC)."]}}